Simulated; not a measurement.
{"formula": "SrZrSi3O9", "space_group": "P-6c2", "property": "refractive index and optical absorption", "method": {"name": "r²SCAN by independent particles, moved to HSE06's gap, without excitons, local fields, phonons or spin–orbit coupling", "program": "dft", "known_error": "In our tests on 54 crystals with direct gaps over 1.2 eV, it missed the refractive index measured below the gap by 3% on average, while Abbe numbers were about a quarter too high, and absorption near the edge was often only half the measured."}, "notes": ["The onsets share the error of HSE06's gap. In our tests on 19 crystals other than halides to which it gave over 6 eV, HSE06 missed the measured gap, mostly an edge of absorption, by 0.65 eV on average, and was usually too narrow.", "The remaining notes are on the crystal's structure and ground state.", "The gap in r²SCAN is typically 20 to 30% too narrow, by our tests."], "values": {"refractive_index_at_long_wavelengths": 1.66, "electronic_permittivity": 2.74, "refractive_index_at_589_nm": 1.67, "birefringence_at_long_wavelengths": 0.004, "birefringence_at_589_nm": 0.005, "abbe_number": 60, "onset_of_direct_absorption_at_1_per_μm_eV": 6.77, "onset_above_band_gap_eV": 0.25, "onset_of_direct_absorption_at_10_per_μm_eV": 7.09, "direct_absorption_at_589_nm_per_μm": 0, "efficiency_of_an_ideal_solar_cell_0.5_μm_thick_by_direct_absorption_percent": 0.0}, "structure": {"cell": {"a": 6.632, "c": 10.071}, "sites": [["Sr", "2a", 0, 0, 0], ["Zr", "2c", "1/3", "2/3", 0], ["Si", "6k", 0.4323, 0.0531, 0.25], ["O", "6k", 0.4202, 0.2929, 0.25], ["O", "12l", 0.0866, 0.3917, 0.1162]], "relaxed_in": "r²SCAN", "starting_structure": "a guess, made by putting other elements into a known structure and scaling its cell"}, "ground_state": {"method": "r²SCAN", "program": "dft", "energy_above_hull_meV_per_atom": 10, "magnetic_order": "none"}, "notes_on_the_results": {"notes": ["Every transition is moved up by 1.16 eV, which makes the least direct gap 6.70 eV, as in HSE06. The band gap in HSE06 is 6.52 eV, and without phonons nothing is absorbed between the two.", "The transition across r²SCAN's least direct gap, at Γ, is forbidden or nearly so: its Kane energy 2|p|²/m is under 0.01 eV. The first transition at that point whose mean Kane energy is 1 eV or more lies 0.43 eV higher.", "Some polarisation reaches 1 per μm at 6.75 eV, and at 6.99 eV all of them do, a spread of 0.24 eV. By axis, it is first reached at 6.99 eV across c and 6.75 eV along c.", "Up to 14 eV, the mean ε₂, smoothed, has peaks of 2.0 at 8.0 eV, 3.4 at 11.3 eV and 3.1 at 12.8 eV."]}, "run_times": {"this_property": ["HSE06 single point with band energies (28 atoms, 18 k-points, bands at 3 k-points): 43 s on 16 vCPUs (AMD EPYC).", "r²SCAN single point with independent-particle optics, 2 runs (28 atoms, 75 k-points): 51 s (1 k-point for the optics, 77 empty bands) and 17 min (109 empty bands) on 4 vCPUs (AMD EPYC).", "Together these used 84 vCPU-minutes."]}}